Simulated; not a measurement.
{"formula": "NaYbSe2", "space_group": "R-3m", "property": "magnetic moments under pressure", "method": {"name": "r²SCAN, from cells of slightly less and more volume with the shape and atoms relaxed, at 0 K", "program": "dft", "known_error": "In our tests of r²SCAN on three strongly magnetic metals, the net moment's fall with pressure was within 12% of the measured one in two of them, but three times too small in YFe₂, and in 29 crystals whose d ln m/d ln V was 1 or more, another meta-GGA found no magnetic order in half, and typically differed by a factor of two in the rest."}, "notes": ["The values leave out spin–orbit coupling.", "The remaining notes are on the crystal's structure and ground state.", "r²SCAN binds trivalent Yb too weakly, by about 0.6 eV for each Yb atom beyond its usual error, and divalent YbCl₂ by 0.4, in our tests against measurement. It also puts Yb's filled 4f levels too high, which narrows the gap of a compound of divalent Yb or closes it.", "r²SCAN can give a metal moments that are too large, or that the real one lacks, and can choose the wrong order."], "caution": "The crystal's structure or ground state is in some doubt; see the notes after the results.", "values": {"log_moment_slope_with_log_volume": -0.06, "hydrostatic_bulk_modulus_GPa": 39.4}, "structure": {"cell": {"a": 4.118, "c": 20.473}, "sites": [["Na", "3a", 0, 0, 0], ["Yb", "3b", 0, 0, 0.5], ["Se", "6c", 0, 0, 0.2427]], "relaxed_in": "r²SCAN", "starting_structure": "a measured one from the Crystallography Open Database"}, "ground_state": {"method": "r²SCAN", "program": "dft", "energy_above_hull_meV_per_atom": 11, "magnetic_order": "antiferromagnetic"}, "notes_on_the_results": {"notes": ["With 2% less and more volume (steps of 0.02 in ln V), and the shape and atoms relaxed, in the same magnetic order, the pressure changes by +0.82 and −0.75 GPa, which is a bulk modulus of 39.4 GPa. Each 1% of volume changes a by 0.26% and c by 0.47%.", "The integral of the spin density's size, which is 0.20 μB per atom, changes by +0.11% when squeezed and by −0.13% when stretched, so d ln m/d ln V is −0.06.", "The remaining notes are on the crystal's structure and ground state.", "Learned potentials relaxed some other structures of this formula and put them higher, and DFT didn't calculate them, so one may still be lower.", "With an open 4f shell on Yb, the crystal may really have a gap: in our tests r²SCAN left none in NaYbS₂, to which HSE06 gave 2.2 eV."]}, "run_times": {"this_property": ["r²SCAN relaxation in a fixed cell, 7 runs (8 atoms, 432 k-points, spin-polarised): from 59 s (1 step) to 2.9 min (4 steps) on 16 vCPUs (AMD EPYC), summing to 14 min."]}}